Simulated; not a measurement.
{"formula": "Y2Ni2Cu3", "space_group": "C2/m", "property": "plasma frequency and Fermi velocity", "method": {"name": "r²SCAN", "program": "The DFT code and BoltzTraP2 26.3.1", "known_error": "In our tests on 28 metals, its plasma frequencies missed the measured ones by 13% in the median and were mostly too high, most of all in the magnets Fe and FeSn, at 1.7 and 2.6 times the measured."}, "notes": ["BoltzTraP2 interpolated the bands from 1411 irreducible k-points. The sums over the Fermi surface are at 300 K, without spin–orbit coupling. The plasma frequency is Drude's, unscreened. All electrons are taken to have one mean free path λ, which isn't calculated. Correlations that make electrons heavier are left out."], "values": {"plasma_frequency_eV": 3.98, "rms_fermi_velocity_1e5_m_per_s": 4.37, "resistivity_times_mean_free_path_1e-16_ohm_m2": 14.5, "lowest_plasma_frequency_eV": 2.69, "highest_plasma_frequency_eV": 4.6, "resistivity_times_mean_free_path_along_best_axis_1e-16_ohm_m2": 11.1, "resistivity_times_mean_free_path_along_worst_axis_1e-16_ohm_m2": 28.9}, "structure": {"cell": {"a": 9.593, "b": 4.025, "c": 6.31, "beta": 112.48}, "sites": [["Y", "4i", 0.3554, 0, 0.2515], ["Ni", "4i", 0.1134, 0, 0.4301], ["Cu", "2a", 0, 0, 0], ["Cu", "4i", 0.3638, 0, 0.7809]], "relaxed_in": "r²SCAN", "starting_structure": "a calculated one from the Alexandria database"}, "ground_state": {"method": "r²SCAN", "program": "dft", "energy_above_hull_meV_per_atom": 63, "magnetic_order": "none"}, "notes_on_the_results": {"notes": ["The plasma frequency is 4.60 eV at 3° from the normal to the ab plane, 4.36 along b and 2.69 at 3° from a, with a root mean square of 3.98. On their own k-mesh, these sums have 0.51 states per eV and atom at the Fermi level.", "The resistivity times λ is 11.1 × 10⁻¹⁶ Ω m² at 3° from the normal to the ab plane, 12.1 along b and 28.9 at 3° from a, with a harmonic mean of 14.5."]}, "run_times": {"this_property": ["r²SCAN single point with band energies, 6 runs (7 atoms, 480 k-points): from 9 s (bands at 186 k-points) to 14 s (bands at 705 k-points) on 16 vCPUs (AMD EPYC), summing to 66 s.", "BoltzTraP2, band interpolation and Boltzmann transport, 3 runs (7 atoms, 5 bands): from 4 s (186 irreducible k-points) to 14 s (1,411 irreducible k-points) on 4 vCPUs (AMD EPYC), summing to 23 s.", "Together these used 19 vCPU-minutes."]}}